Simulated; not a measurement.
{"formula": "CsBaPS4", "space_group": "Pnma", "property": "spin–orbit splittings at the band edges", "method": {"name": "r²SCAN with spin–orbit coupling", "program": "dft", "known_error": "In our tests on 11 semiconductors with no atom heavier than tellurium, r²SCAN's split-off energies were typically 5% under the measured ones (in Carrier and Wei, arXiv:cond-mat/0403409), while its gaps are usually too narrow, and its spin splittings have had only one test against measurement (Sakano et al., arXiv:1205.3005)."}, "notes": ["The bands, and so the gap, were made self-consistent with spin–orbit coupling, with no atom moved.", "The crystal has an inversion, which with time reversal keeps every level twofold, so no band's spins are split.", "Coordinates of k are in the reciprocal axes of the conventional cell.", "The remaining notes are on the crystal's structure and ground state.", "The gap in r²SCAN+rVV10 is typically 20 to 30% too narrow, by our tests."], "values": {"r²SCAN_gap_without_the_coupling_eV": 2.69, "r²SCAN_gap_with_the_coupling_eV": 2.69, "valence_top_at": "near k = (0, 0, 0.42)", "conduction_bottom_at": "Γ", "valence_spin_splitting_meV": 0, "valence_spin_splitting_coefficient_α_eV_Å": 0, "conduction_spin_splitting_meV": 0, "conduction_spin_splitting_coefficient_α_eV_Å": 0}, "structure": {"cell": {"a": 11.618, "b": 6.809, "c": 10.032}, "sites": [["Cs", "4c", 0.0692, 0.25, 0.1387], ["Ba", "4c", 0.1515, 0.25, 0.5979], ["P", "4c", 0.3226, 0.25, 0.8834], ["S", "4c", 0.4104, 0.25, 0.0603], ["S", "4c", 0.4296, 0.25, 0.7212], ["S", "8d", 0.2226, 0.0041, 0.8704]], "relaxed_in": "r²SCAN+rVV10", "starting_structure": "a calculated one from the Materials Project"}, "ground_state": {"method": "r²SCAN+rVV10", "program": "dft", "energy_above_hull_meV_per_atom": 0, "magnetic_order": "none"}, "notes_on_the_results": {"notes": ["Without the coupling, neither edge is a threefold level that lies clear of the other bands, so no split-off energy is given."]}, "run_times": {"this_property": ["r²SCAN single point (28 atoms, 12 k-points): 29 s on 4 vCPUs (AMD EPYC).", "r²SCAN single point (28 atoms, 54 k-points): 14 s on 16 vCPUs (AMD EPYC).", "r²SCAN single point with band energies, 3 runs (28 atoms, 12 k-points): from 9 s (bands at 7 k-points) to 23 s (bands at 48 k-points) on 16 vCPUs (AMD EPYC), summing to 44 s.", "r²SCAN+SOC single point with band energies (28 atoms, 12 k-points, with a search for the band edges over many further k-points): 49 s on 16 vCPUs (AMD EPYC).", "Together these used 30 vCPU-minutes."]}}